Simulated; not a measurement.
{"material": "amorphous Hf₇₀Al₃₀ oxynitride with 50% N", "nominal_atomic_percent": {"Al": 12.1, "Hf": 28.23, "N": 29.84, "O": 29.84}, "how_its_cells_were_made": "The learned potential PET-MAD-S 1.6 cooled 6 melts of about 101 atoms (starting temperature 4300 to 4400 K) at 94 to 98 K/ps, with its pressure corrected to DFT's, to 45% of their starting temperature, and then to 300 K in a few ps. VASP, in r²SCAN+rVV10 without spin, then relaxed each glass's atoms and volume at 0 K. Springs kept the hot anions from pairing. So fast a quench leaves more disorder than a real glass has, and the composition may really crystallise or unmix.", "cell": "Number 5 of 6. One cell's values scatter about the glass's.", "atoms_in_the_cell": {"Al": 12, "Hf": 29, "N": 30, "O": 31}, "structure": {"method": "A learned potential's quench, last relaxed in r²SCAN+rVV10 by our DFT code.", "cubic_cell_side_angstrom": 10.687, "positions_angstrom": {"Al": [[5.49, 10.23, 2.9], [0.32, 1.79, 4.56], [6.63, 2.64, 8.62], [1.31, 1.85, 1.66], [4.68, 1.23, 0.66], [2.96, 0.85, 4.12], [2.27, 10.57, 7.22], [0.36, 1.73, 8.1], [4.61, 6.9, 3.8], [6.36, 4.37, 3.06], [9.82, 3.66, 5.79], [2.54, 9.15, 4.11]], "Hf": [[1.88, 7.35, 9.28], [3.95, 5.2, 0.82], [9.53, 4.6, 2.74], [2.11, 10.48, 10.51], [1.7, 6.88, 2.17], [9.4, 6.74, 5.19], [4.34, 5.1, 8.42], [3.03, 3.69, 3.49], [9.68, 7.15, 10.34], [0.9, 4.59, 10.64], [3.96, 7.8, 6.85], [6.71, 5.22, 5.93], [7.34, 4.74, 0.2], [7.52, 7.49, 2.71], [3.22, 2.39, 9.34], [9.32, 4.77, 8.3], [1.53, 4.32, 7.42], [9.49, 10.01, 8.55], [10.45, 9.78, 5.48], [4.42, 8.33, 0.49], [7.69, 1.67, 3.27], [10.02, 9.78, 2.44], [8.99, 2.03, 0.2], [5.51, 10.61, 8.69], [1.63, 6.29, 5.38], [7.47, 9.55, 0.37], [4.82, 2.25, 6.43], [7.2, 9.13, 5.46], [6.91, 7.4, 8.3]], "N": [[3.26, 7.62, 4.91], [4.24, 10.32, 10.42], [3.41, 3.35, 7.47], [3.92, 6.8, 9.87], [5.42, 6.39, 7.22], [8.15, 5.55, 3.92], [0.32, 2.39, 6.35], [2.83, 1.72, 0.66], [1.72, 2.04, 3.41], [8.0, 6.03, 9.39], [7.86, 6.99, 6.49], [2.09, 4.73, 1.87], [8.07, 3.26, 9.56], [1.9, 10.47, 5.31], [8.81, 8.53, 4.14], [0.9, 6.65, 0.43], [3.73, 10.16, 3.21], [7.91, 3.27, 1.85], [2.73, 4.42, 9.81], [2.37, 4.51, 5.11], [1.93, 0.92, 8.76], [8.9, 8.34, 1.31], [0.21, 3.45, 8.86], [2.58, 6.28, 7.4], [6.17, 8.88, 1.78], [10.56, 5.27, 6.32], [5.22, 1.93, 9.64], [0.18, 6.0, 8.95], [3.85, 6.91, 2.12], [9.78, 0.47, 3.99]], "O": [[9.31, 5.44, 0.91], [6.02, 8.68, 9.71], [4.78, 3.91, 2.23], [5.5, 4.66, 10.12], [5.9, 1.05, 1.96], [9.73, 3.09, 4.1], [10.64, 2.93, 1.09], [0.31, 10.5, 7.3], [8.44, 8.52, 9.33], [6.06, 7.89, 4.24], [8.3, 4.02, 6.6], [0.29, 8.88, 9.52], [6.55, 5.83, 1.83], [6.7, 10.68, 4.2], [6.46, 1.37, 7.36], [5.35, 5.33, 4.36], [7.5, 0.25, 9.53], [0.3, 7.92, 5.82], [4.04, 0.53, 7.18], [9.96, 1.03, 9.4], [6.74, 3.06, 4.34], [2.39, 8.6, 0.48], [2.76, 8.97, 8.01], [0.23, 6.1, 3.56], [8.51, 0.41, 1.47], [8.67, 9.85, 6.68], [5.82, 9.07, 7.08], [1.03, 8.75, 3.15], [0.61, 0.23, 1.26], [4.1, 2.11, 4.59], [5.91, 3.87, 7.4]]}}, "density": {"method": "The volume that VASP's r²SCAN+rVV10 gave after the learned potential's quench.", "known_error": "It was 4% from the measured density (root mean square) in 45 oxide glasses and dense films.", "g_per_cm3": 8.73}, "thermal_conductivity": {"method": "Calculated by the harmonic theory of Allen and Feldman, in r²SCAN+rVV10 without spin, by our plane-wave PAW DFT code. That relaxed the cell's atoms again at its volume, to 0.003 eV/Å, and found its force constants by perturbation theory, at 500 eV and Γ. They were interpolated to 4×4×4 wavevectors, with the long-ranged forces of the Born charges. A mode's diffusivity sums its couplings to the others by the heat flux, and we gave that sum's delta function a Gaussian's standard deviation of 1.3 meV, which is four spacings of the lower half of the modes. The modes have Bose–Einstein statistics, and the structure is frozen at every temperature. Anharmonicity, the long free paths of sound waves, any electrons' heat and a film's interfaces are left out.", "known_error": "It usually reads low, and it failed its check on films. For about 55 bulk oxide glasses at room temperature, it gave a median 0.8 of the measured value, and 0.65 to 1.1 for eight in ten. About a quarter of those were measured as diffusivities, which we multiplied by our own heat capacities. For 19 oxide and nitride films the median was 0.8 too, but that range was 0.5 to 1.6, and it predicted the changes between one laboratory's films no better than assuming none. In–Zn and In–Ga–Zn oxides read 0.45 to 0.75, and no oxide of Hf or Zr could be checked. Other temperatures are nearly unchecked, and the cold values can be much lower still, as Si₃N₄'s was at 100 K.", "cautions": ["Some of these results are doubtful; see the notes after them."], "at_300_k_w_per_m_k": 0.817, "along_x_y_and_z_at_300_k_w_per_m_k": [0.875, 0.817, 0.759], "by_temperature_w_per_m_k": {"100 K": 0.364, "150 K": 0.518, "200 K": 0.646, "250 K": 0.744, "300 K": 0.817, "400 K": 0.911, "500 K": 0.965, "600 K": 0.998}, "notes_on_the_results": {"cautions": ["In this cell, the Bragg reflections are near or over our limit for a glass, so there may be some crystalline order."]}}, "dielectric_response": {"method": "Perturbation theory in r²SCAN+rVV10 by our DFT code, on a shifted 2×2×2 mesh, with the ions' part from the harmonic modes at Γ. One soft mode can dominate that part in a cell.", "known_error": "These weren't themselves checked against measurements. In 356 oxide cells both constants were a median 2% above those of a method in VASP, whose static constant erred by about 25% against measured oxides. That one was 1.6 to 1.8 times too high for five of nine films with much La or Zr, and only 0.4 to 0.6 of the four highest measured constants, those of Nb₂O₅, SrTa₂O₆, LaLuO₃ and a bismuth borate.", "electronic_dielectric_constant": 5.54, "static_dielectric_constant": 23.1, "mean_born_charges_e": {"Al": 2.89, "Hf": 4.75, "N": -3.06, "O": -2.6}}, "run_times": ["r²SCAN+rVV10 relaxation, perturbation theory with a field and Allen–Feldman sums in our DFT code (102 atoms): 977 s on 16 vCPUs (AMD EPYC)."]}